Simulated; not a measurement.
{"formula": "Rb3Y3ZrTe8", "space_group": "R-3m", "property": "Bader charges", "method": {"name": "r²SCAN+rVV10, with Bader's analysis of the density", "program": "our DFT code", "known_error": "In our tests on over 100 crystals, our DFT code's and VASP's mean charges of an element differed by 0.01 e in the median, and by about 0.3 e at most, in perchlorates, where our DFT code's match a calculation with all the electrons."}, "notes": ["Sites are numbered by element in the order of the structure's list, and are given only where an element's atoms differ by 0.05 e or more.", "A Bader charge is not an oxidation state: in a salt it's usually smaller, and in an alloy it also counts how the atoms share the space.", "Our own script averages the atoms' charges, and gives any maximum of the density on a bond between two like atoms of a non-metal or metalloid to those atoms.", "The values leave out spin–orbit coupling.", "The remaining notes are on the crystal's structure and ground state.", "Without spin–orbit coupling, a narrow gap in r²SCAN+rVV10 of a compound of Sb, Te, Hg or Tl can be too wide as well as too narrow.", "With spin–orbit coupling a gap in r²SCAN+rVV10 is usually too narrow, so it needn't be nearer the real one than the gap without."], "structure": {"cell": {"a": 8.748, "c": 25.852}, "sites": [["Rb", "9d", 0.5, 0, 0.5], ["Y", "9e", 0.5, 0, 0], ["Zr", "3a", 0, 0, 0], ["Te", "6c", 0, 0, 0.2658], ["Te", "18h", 0.1605, 0.8395, 0.0654]], "relaxed_in": "r²SCAN+rVV10", "starting_structure": "a calculated one from the Alexandria database"}, "values": {"mean_charges_e": {"Rb": 0.79, "Y": 1.87, "Zr": 1.88, "Te": -1.23}, "charges_of_unlike_sites_e": {"Te1": -1.32, "Te2": -1.2}, "mean_basin_volumes_Å3": {"Rb": 29.9, "Y": 16.4, "Zr": 15.6, "Te": 49.3}}, "ground_state": {"method": "r²SCAN+rVV10", "program": "our DFT code", "energy_above_hull_meV_per_atom": 24, "magnetic_order": "none"}, "notes_on_the_results": {"notes": ["The basins leave out 4% of the cell, where the density is under 0.001 electrons per bohr³."]}, "run_times": {"this_property": ["Our DFT code, r²SCAN+rVV10 single point with Bader charges (15 atoms, 108 k-points): 12 s on 16 vCPUs (Intel Xeon)."]}}